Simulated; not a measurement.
{"formula": "Ba2CaZn3Ge4", "space_group": "P-4m2", "property": "relaxed structure and formation energy", "method": {"name": "r²SCAN", "program": "dft", "known_error": "On alloys and other crystals with few anions or none in our tests, it missed measured formation enthalpies by 0.05 eV per atom and volumes by 1.5% on average. Its competing phases and elements may have used any of our builds. Put on one zero, their energies agreed within 0.13 meV per atom in nine of ten, but about one magnetic run in fifty ended in another state."}, "notes": ["A learned potential took the relaxation's first steps, and DFT finished it. No distortion of lower symmetry was looked for, except any that an order of spins or orbitals brings, so the crystal may be unstable against one.", "The hull is built from a list of measured and predicted phases of these elements, in the same method. Most of those were relaxed by a learned potential and then loosely by DFT, which in a few left the potential's cell as it was.", "The states at the Fermi level are averaged over about 0.1 eV.", "A label such as Zn1 counts that element's sites, in the structure's order.", "The formation energy is relative to bcc Ba, fcc Ca, hcp Zn and diamond Ge.", "Our list of phases has no other structure of this formula, so none was compared."], "structure": {"cell": {"a": 4.601, "c": 11.251}, "sites": [["Ba", "2g", 0, 0.5, 0.2643], ["Ca", "1a", 0, 0, 0], ["Zn", "1b", 0.5, 0.5, 0], ["Zn", "2g", 0, 0.5, 0.6225], ["Ge", "1c", 0.5, 0.5, 0.5], ["Ge", "1d", 0, 0, 0.5], ["Ge", "2g", 0, 0.5, 0.8492]], "relaxed_in": "r²SCAN", "before_relaxation": {"source": "a calculated one from the Alexandria database", "space_group": "P-4m2", "cell": {"a": 4.623, "c": 11.44}, "sites": [["Ba", "2g", 0, 0.5, 0.2633], ["Ca", "1a", 0, 0, 0], ["Zn", "1b", 0.5, 0.5, 0], ["Zn", "2g", 0, 0.5, 0.6244], ["Ge", "1c", 0.5, 0.5, 0.5], ["Ge", "1d", 0, 0, 0.5], ["Ge", "2g", 0, 0.5, 0.85]]}}, "values": {"formation_energy_eV_per_atom": -0.462, "energy_above_hull_meV_per_atom": 115, "cohesive_energy_eV_per_atom": 3.07, "band_gap_eV": 0.0, "states_at_fermi_level_per_eV_per_atom": 0.34, "unenhanced_sommerfeld_coefficient_mJ_per_K2_per_mol_of_atoms": 0.8, "density_g_per_cm3": 5.59, "volume_Å3_per_atom": 23.81, "magnetic_order": "none", "dimensions_of_bonding": 3, "is_polar": false, "nearest_neighbours_Å": {"Zn–Ge": 2.55, "Ca–Ge": 2.86, "Ba–Zn": 3.49}, "neighbours": {"Ba": "6 Zn (4 at 3.49 and 2 at 3.76 Å), 8 Ge (4 at 3.49 and 4 at 3.51 Å) and 2 Ca at 3.76 Å", "Ca": "4 Ge at 2.86 Å, 4 Zn at 3.25 Å and 4 Ba at 3.76 Å", "Zn1": "4 Ge at 2.86 Å, 4 Ca at 3.25 Å and 4 Ba at 3.76 Å", "Zn2": "5 Ge (1 at 2.55 and 4 at 2.68 Å) and 4 Ba at 3.49 Å", "Ge1 and Ge2": "4 Zn at 2.68 Å, 4 Ge at 3.25 Å and 4 Ba at 3.51 Å", "Ge3": "3 Zn (1 at 2.55 and 2 at 2.86 Å), 2 Ca at 2.86 Å and 4 Ba at 3.49 Å"}, "lowest_mixture_of_other_formulas": [{"formula": "Ba3Zn2Ge4", "space_group": "C2/m", "share_of_atoms": 0.45, "formation_energy_eV_per_atom": -0.62, "structure_is_from": "Alexandria"}, {"formula": "CaZnGe", "space_group": "P6_3/mmc", "share_of_atoms": 0.3, "formation_energy_eV_per_atom": -0.624, "structure_is_from": "the Materials Project"}, {"formula": "BaZn2Ge2", "space_group": "I4/mmm", "share_of_atoms": 0.25, "formation_energy_eV_per_atom": -0.446, "structure_is_from": "the Materials Project"}], "energy_above_that_mixture_meV_per_atom": 115}, "notes_on_the_results": {"notes": ["No lower state came from starting with parallel spins."]}, "run_times": {"relaxation_and_ground_state": ["The learned potential PET-MAD, first guess at the structure, which DFT may not use (10 atoms): 10 s on 4 vCPUs (AMD EPYC).", "r²SCAN single point, 5 runs (10 atoms): from 10 s (128 k-points, light settings) to 25 s (384 k-points) on 4 vCPUs, summing to 87 s.", "r²SCAN relaxation (10 atoms, 192 k-points, 5 steps): 7 s on 16 vCPUs (AMD EPYC).", "r²SCAN single point with band energies (10 atoms, 196 k-points, bands at 101 k-points): 14 s on 16 vCPUs (AMD EPYC).", "Together these used 12 vCPU-minutes."]}}